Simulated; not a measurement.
{"formula": "HfV2O7", "space_group": "Pa-3", "property": "point defect", "of": {"defect": "Si on V's site"}, "method": {"name": "HSE06 supercell at one k-point, with the atoms held where r²SCAN left them after a search in PBEsol, and corrected for its size", "program": "VASP 6.6.1, with our DFT code for the band gap and the permittivities, and pydefect 0.10.1 for the correction", "known_error": "Only two deep acceptors' levels were checked, which were 0.06 and 0.13 eV deeper than measured; it binds localised holes less deeply than our study in r²SCAN, by up to 2 eV in the widest gaps."}, "notes": ["VASP then ran HSE06 on four of the defect's structures and on the perfect cell, with the atoms held. Those are the states that were stable in r²SCAN or might become so, and the hybrid hasn't tested any other charge. The valence-band top is the perfect cell's highest level, moved by r²SCAN's step from its k-point to the true top, and the gap of 4.1 eV is HSE06's by our DFT code. These values leave out spin–orbit coupling, which hardly changes the ground state's gap.", "This Si has no valence electron left to give once the defect's charge is −1, so at +1 the further holes are on the host's atoms. Only the nearest neighbours are listed, so longer bonds may be left out.", "The remaining notes are on the crystal's structure and ground state.", "In our tests on thirteen oxides of pentavalent V, the gap in r²SCAN was from 13% narrower than the measured one to 30% wider, and more often wider."], "caution": "Some of these results are doubtful; see the notes after them.", "structure": {"cell": {"a": 8.874}, "sites": [["Hf", "4a", 0, 0, 0], ["V", "8c", 0.3854, 0.3854, 0.3854], ["O", "4b", 0.5, 0.5, 0.5], ["O", "24d", 0.0634, 0.7039, 0.4078]], "relaxed_in": "r²SCAN", "starting_structure": "a calculated one from the Materials Project"}, "values": {"host_band_gap_eV": 4.14, "stable_charges": [1, 0, -1], "further_charges_may_be_stable": true, "transition_levels": [{"charges": "+1/0", "above_valence_band_eV": 0.36, "below_conduction_band_eV": 3.78}, {"charges": "0/-1", "above_valence_band_eV": 0.99, "below_conduction_band_eV": 3.15}]}, "ground_state": {"method": "r²SCAN", "program": "our DFT code", "energy_above_hull_meV_per_atom": 0, "magnetic_order": "none"}, "notes_on_the_results": {"notes": ["Charges from +3 to −1 were calculated, in a supercell of 80 atoms whose images lie 12.6 Å apart. There, at one mean-value k-point, away from Γ, VASP relaxed 15 defect structures with PBEsol, and then, with r²SCAN, the best at each charge that the defect held. A relaxation stops, often at its first step in the second functional, once it is predicted to gain under 4 meV more in the first or 8 meV in the second, and that gain is counted. One that runs out of steps may have up to 50 meV left. The size correction (after Kumagai and Oba) uses a static permittivity of 14.4.", "As the Fermi level rises through the gap, the defect's charge goes from +1 to 0, then −1. (+1/0) lies 0.36 eV above the valence-band top and 3.78 eV below the conduction-band bottom. (0/−1) lies 0.99 eV above the valence-band top and 3.15 eV below the conduction-band bottom.", "Counting from the valence-band top, the study from r²SCAN's energies, in the same gap, has (0/−1) at 1.39 eV. That study's energy at a charge of 0 isn't plain r²SCAN's, whose self-interaction tends to spread a carrier. The trapped hole's energy is taken from its orbital, as calculated in the same structure without that carrier.", "At a charge of −1, it has 4 O at 1.63 to 1.68 Å, where V had 4 O at 1.68 to 1.76 Å. At a charge of 0, with one unpaired electron and 68% of the atoms' spin on one O, it has 4 O at 1.60 to 1.66 Å, where V had 4 O at 1.68 to 1.76 Å. At a charge of +1, it has 4 O at 1.56 to 1.68 Å, where V had 4 O at 1.68 to 1.76 Å, and lies 0.3 Å off the site, and one O atom has moved 1.2 Å off its site.", "At a charge of 0, HSE06 leaves a force of 1.2 eV/Å, net of any in the perfect cell, on an atom, so that state might gain up to some tenths of an eV by relaxing. With self-interaction taken out, the study in r²SCAN traps a hole 1.39 eV from the valence-band top, at a charge of 0. Methods can differ by half an eV or more on such a carrier, even on one structure.", "No starting structure put a second hole into the first one's distortion, so a state with two may lie lower than any here, which would deepen its level or add one.", "In the study in r²SCAN, the last hole at a charge of +1 is bound hardly more deeply, if at all, than one that traps itself in the perfect crystal, which gains 0.54 eV with its self-interaction avoided. So it may belong or pass to the host, and that charge may not be stable. In such a compound of V, HSE06's gap may be too wide as well as too narrow, and the levels' depths err with it."]}, "run_times": {"this_property": ["Our DFT code, HSE06 single point with band energies (40 atoms, 3×3×3 k-mesh, bands at 1 k-point): 2.8 min on 32 vCPUs (AMD EPYC).", "Our DFT code, r²SCAN single point with band energies (40 atoms, 32 k-points, bands at 4 k-points): 17 s on 4 vCPUs (AMD EPYC 9R45).", "Our DFT code, r²SCAN DFPT Γ-point phonons, permittivity and Born charges with their ground state (40 atoms, 3×3×3 k-mesh, further k-points of its own for the field's response): 12 min on 4 vCPUs (Intel Xeon Platinum 8259CL).", "pydefect, finite-size charge corrections, 23 runs: 1 to 3 s each on 4 vCPUs (AMD EPYC), summing to 46 s.", "Its runs, timed or not, include those on the perfect crystal, and the semilocal search for the defect's structures."]}}